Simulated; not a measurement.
{"formula": "Cr3C", "space_group": "Pnma", "property": "surface energy and work function", "of": {"face": "(1 0 0)", "termination": "Cr, with C at 0.79 Å beneath it as cut"}, "method": {"name": "r²SCAN on a slab", "program": "dft", "known_error": "In our r²SCAN tests on four faces of Fe and Ni, work functions were 0.25 to 1.0 eV too low, and Fe's mean surface energy matched measurement; other magnets' are untested."}, "notes": ["The slab was started in the crystal's magnetic order, and no other was tried at the face.", "The surface stress is rough: in our test on one face of a metal, it went from 0.8 to 1.9 N/m with the mesh and the thickness.", "The moments are sizes, for each element's outermost atoms, however deep those lie. Each is within a sphere whose radius is about 0.4 of its atom's shortest bond, so a change in that bond at the face changes the value by that alone.", "The cut isn't flat, but goes round some atoms.", "The cut breaks 66.7 Cr–Cr (2.46 to 2.74 Å) and 20.0 Cr–C (2.06 to 2.07 Å) bonds per nm², for the two new faces together.", "The slab is bare and stoichiometric. A learned potential (PET-OMat) chose its cut and starting positions, from which r²SCAN relaxed it. A reconstruction may have been missed, and no other thickness was tried.", "The remaining notes are on the crystal's structure and ground state.", "r²SCAN puts the magnetic metals Cr, Fe and Co too low in energy beside many of their compounds, so one that has been made can seem unstable, most of all where that element is among its competing phases.", "r²SCAN can give a metal moments that are too large, or that the real one lacks, and can choose the wrong order."], "values": {"surface_energy_J_per_m2": 3.11, "work_function_eV": 3.62, "tensile_surface_stress_averaged_over_directions_N_per_m": 2.4, "outer_atoms_move_out_from_slab_middle_A": {"Cr": 0.01}, "moment_within_spheres_of_topmost_atoms_μB": {"Cr": 3.05}, "their_moment_within_spheres_in_the_crystal_μB": {"Cr": 1.24}}, "structure": {"cell": {"a": 5.195, "b": 6.581, "c": 4.559}, "sites": [["Cr", "4c", 0.0272, 0.25, 0.1538], ["Cr", "8d", 0.1764, 0.0571, 0.6594], ["C", "4c", 0.3744, 0.25, 0.9326]], "relaxed_in": "r²SCAN", "starting_structure": "a calculated one from the Materials Project", "slab": {"atoms": 32, "thickness_A": 10.4, "surface_cell": {"a": 4.56, "b": 6.58, "gamma": 90.0}}}, "ground_state": {"method": "r²SCAN", "program": "dft", "energy_above_hull_meV_per_atom": 113, "magnetic_order": "ferrimagnetic"}, "run_times": {"this_property": ["The learned potential PET-OMat, first guess at the structure, which DFT may not use (16 atoms): 8 s on 4 vCPUs (AMD EPYC).", "The learned potential PET-OMat, screening and relaxations of candidate slabs, 4 runs: from 64 s (at most 96 atoms, 1 face) to 3.9 min (at most 96 atoms, 12 faces) on 16 vCPUs (AMD EPYC), summing to 8.1 min.", "r²SCAN relaxation in a fixed cell, with its SCF unconverged (48 atoms, 42 k-points, spin-polarised, cell with vacuum, 2 steps): 41 min on 16 vCPUs (AMD EPYC).", "r²SCAN relaxation in a fixed cell (48 atoms, 42 k-points, spin-polarised, cell with vacuum, 8 steps): 82 min on 32 vCPUs (AMD EPYC).", "r²SCAN relaxation in a fixed cell, 2 runs (32 atoms, spin-polarised, cell with vacuum): 7.8 min (48 k-points, 7 steps) and 12 min (56 k-points, 9 steps) on 16 vCPUs (AMD EPYC).", "r²SCAN single point, 6 runs (spin-polarised): from 2.1 min (16 atoms, 1,485 k-points) to 9.4 min (48 atoms, 99 k-points, cell with vacuum) on 16 vCPUs, summing to 27 min.", "Together these used 69 vCPU-hours.", "These runs were for 3 cuts of its faces together."]}}